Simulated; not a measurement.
{"material": "amorphous Ga₁₉S₈₁", "family": "infrared chalcogenide glasses", "design": {"base": "S", "second": "Ga", "second_percent": 19, "third": null, "third_percent": 0, "fourth": null, "fourth_percent": 0}, "nominal_atomic_percent": {"Ga": 19.0, "S": 81.0}, "method": "One cell of this glass, which learned potentials quenched from the melt and DFT then relaxed. One cell's values scatter about the glass's. The melts were cooled under a load, which was chosen to bring six trial glasses near their measured densities. So fast a quench leaves more disorder than a real glass has, and the composition may really crystallise or unmix. VASP then calculated the cells in r²SCAN+rVV10 at one k-point, without spin. A cell counts as relaxed if no force is over 0.15 eV/Å. A learned potential proposes how the ions follow a strain or a field, and directions in which it slides are pinned. That can leave one cell's modulus a fifth too high. The moduli are Voigt's averages, an upper bound. Neighbours are counted within 0.4 Å of the sum of their covalent radii but not across four-membered rings, and their means are over the atoms. The mean bond length averages each kind of bond's median. The formation energy is from the elements' crystals and molecules, whose runs had their own cutoff and k-meshes, with no correction. The electrons' responses are plain r²SCAN's. The spectrum is of independent electrons on a finer mesh, with the empty bands raised by HSE06's shift. Tauc's line is fitted where α is 100,000 to 400,000 per cm. The index is at 1550 nm, from that spectrum alone. The index leaves out the defects' absorption, below the Tauc gap or under 0.25 eV in r²SCAN. A nearly gapless cell's index can be a fifth from the others'.", "check_against_measurements": {"summary": "Against measurements on chalcogenide films and glasses, this method's mean error, and its root-mean-square error in a change, were: density 3% low and 4% (32 cases, and 1 with no value); Young's modulus 14% low and 20% (32 cases); index 7% high and 11% (18 cases); dielectric constant κ 4% high and 24% (8 cases, and 2 with no value); Tauc gap 22% low and 29% (27 cases). Over amorphous materials of all sorts, they were 1% high and 2% for 50 bond lengths, and 1% high and 13% for 53 coordination numbers. Between like materials the Tauc gap did no better than predicting no change. There were too few cases to judge dielectric constant κ. No formation energy or thermal conductivity was compared.", "properties": {"density": {"bar": "met", "least_change_taken_as_resolved": "10%"}, "Young's modulus": {"bar": "missed, with an error in a change of 20%, against a bar of 13% and 44% for predicting no change", "least_change_taken_as_resolved": "22%"}, "refractive index": {"bar": "missed, with an error in a change of 11%, against a bar of 3.5% and 22% for predicting no change", "least_change_taken_as_resolved": "13%"}, "mean bond length": {"bar": "missed, with an error in a change of 2.7% among films, against a bar of 2% and 22% for predicting no change", "least_change_taken_as_resolved": "4%"}, "mean coordination number": {"bar": "missed, with an error in a change of 13% (15% among films), against a bar of 10% and 69% for predicting no change", "least_change_taken_as_resolved": "17%"}}, "failed": {"Tauc gap, between like materials": "an error in a change of 29%, against a bar of 9% and 24% for predicting no change"}}, "atoms_in_the_cell": {"Ga": 18, "S": 79}, "density_g_per_cm3": 2.587, "mean_coordination": 2.495, "mean_bond_length_angstrom": 2.201, "formation_energy_ev_per_atom": -0.211, "failures": ["It gave no elastic constants. The learned potential, which proposes the ions' moves, kept sliding into other minima."], "structure_from_the_learned_potential": {"cubic_cell_side_angstrom": 13.318, "positions_angstrom": {"Ga": [[2.813, 5.031, 11.096], [5.882, 0.476, 13.236], [11.108, 9.27, 3.827], [2.182, 6.895, 0.189], [2.579, 9.394, 2.466], [12.53, 7.182, 1.509], [0.04, 12.045, 2.157], [11.266, 9.73, 7.19], [9.683, 0.234, 7.661], [4.841, 4.932, 1.048], [8.214, 2.873, 9.227], [4.03, 2.244, 3.246], [5.825, 4.883, 4.874], [6.452, 1.792, 6.724], [5.038, 7.541, 11.642], [3.604, 12.103, 2.121], [7.093, 10.187, 12.797], [1.401, 10.618, 7.808]], "S": [[0.171, 3.572, 9.684], [1.434, 7.38, 2.327], [5.33, 12.036, 3.615], [10.915, 3.797, 4.174], [3.54, 1.256, 7.764], [4.637, 3.893, 12.258], [7.849, 8.5, 0.903], [3.844, 6.427, 7.332], [11.217, 1.933, 7.862], [3.774, 5.674, 5.42], [12.123, 12.761, 9.894], [6.741, 10.301, 8.503], [3.324, 10.476, 0.625], [8.893, 7.388, 12.945], [12.475, 10.125, 5.394], [11.051, 7.192, 3.136], [12.713, 6.261, 6.06], [3.971, 0.908, 1.297], [12.618, 10.915, 10.577], [10.029, 12.217, 2.778], [8.59, 2.458, 5.739], [10.102, 7.791, 7.137], [0.998, 8.365, 12.167], [3.172, 7.134, 10.454], [0.343, 1.886, 1.772], [12.645, 5.496, 9.366], [2.619, 2.461, 6.254], [4.775, 10.489, 4.821], [2.645, 11.691, 10.903], [1.65, 4.781, 12.965], [3.847, 8.457, 7.14], [13.15, 1.122, 13.263], [5.977, 2.612, 4.464], [6.619, 6.146, 10.692], [9.45, 3.165, 11.102], [10.468, 3.154, 2.26], [0.499, 5.143, 4.753], [4.916, 0.12, 6.828], [3.236, 10.954, 9.087], [12.726, 8.962, 0.012], [7.46, 2.135, 0.306], [12.879, 9.593, 8.967], [0.704, 12.564, 0.04], [0.437, 0.207, 8.847], [9.757, 11.321, 8.103], [7.912, 11.073, 7.064], [9.849, 3.369, 7.463], [12.097, 5.267, 0.282], [6.6, 4.345, 11.668], [7.173, 12.093, 0.571], [10.248, 4.763, 1.042], [10.109, 8.649, 11.821], [6.312, 3.748, 8.064], [12.558, 0.667, 3.021], [3.216, 0.337, 11.022], [1.994, 8.991, 6.341], [8.863, 7.761, 8.788], [8.422, 11.031, 3.092], [4.485, 8.828, 3.687], [2.487, 1.262, 4.632], [6.982, 8.254, 8.17], [11.367, 10.767, 1.968], [4.461, 7.163, 0.543], [5.264, 0.361, 11.053], [7.76, 0.725, 8.718], [8.902, 1.557, 12.251], [0.417, 12.556, 7.048], [0.376, 6.391, 7.889], [12.843, 3.334, 4.723], [7.253, 5.054, 6.732], [7.032, 4.847, 1.718], [9.352, 10.466, 11.94], [6.851, 6.139, 3.303], [2.152, 3.749, 9.337], [1.733, 11.34, 3.501], [5.633, 9.64, 11.261], [8.98, 9.69, 4.549], [9.476, 0.683, 5.409], [3.446, 4.327, 2.682]]}}, "structure_relaxed_by_dft": {"cubic_cell_side_angstrom": 13.446, "positions_angstrom": {"Ga": [[2.679, 5.069, 11.296], [5.883, 0.614, 13.257], [11.275, 9.566, 3.847], [2.098, 6.993, 0.393], [2.569, 9.552, 2.536], [12.537, 7.302, 1.589], [0.147, 12.241, 2.183], [11.502, 9.706, 7.248], [9.775, 0.056, 7.782], [4.855, 5.068, 1.18], [8.368, 2.731, 9.127], [4.008, 2.32, 3.28], [5.904, 4.931, 4.925], [6.504, 1.792, 6.564], [4.936, 7.568, 11.878], [3.765, 12.255, 2.132], [7.013, 10.343, 12.891], [1.499, 10.746, 7.907]], "S": [[0.204, 3.689, 9.501], [1.312, 7.569, 2.485], [5.466, 12.082, 3.704], [10.926, 3.844, 4.254], [3.646, 1.199, 7.81], [4.507, 3.988, 12.521], [7.59, 8.735, 1.092], [4.164, 6.583, 7.357], [11.329, 1.782, 7.82], [3.813, 5.691, 5.555], [12.235, 12.797, 9.884], [6.991, 10.111, 8.78], [3.365, 10.584, 0.661], [8.595, 7.455, 0.003], [12.745, 10.138, 5.45], [10.926, 7.523, 3.085], [13.084, 6.441, 5.903], [4.009, 0.962, 1.338], [12.665, 10.947, 10.613], [10.181, 12.382, 2.126], [8.704, 2.158, 5.642], [10.291, 7.792, 7.106], [1.186, 8.704, 12.518], [3.244, 7.085, 10.506], [0.442, 1.953, 1.956], [13.092, 5.658, 9.264], [2.76, 2.463, 6.357], [4.675, 10.636, 4.877], [2.745, 11.739, 11.055], [1.413, 4.999, 13.117], [4.023, 8.609, 7.196], [0.264, 1.316, 0.031], [6.006, 2.677, 4.38], [6.797, 6.2, 11.406], [9.302, 3.377, 11.078], [10.55, 3.195, 2.322], [0.502, 5.067, 4.665], [5.035, 0.089, 6.866], [3.339, 11.145, 9.202], [12.801, 8.956, 13.322], [7.522, 2.181, 0.241], [13.12, 9.642, 9.037], [0.818, 12.789, 0.035], [0.487, 0.118, 8.99], [9.916, 11.244, 8.179], [8.053, 10.924, 7.266], [9.978, 3.194, 7.392], [12.008, 5.407, 0.394], [6.272, 4.251, 11.534], [6.771, 12.181, 0.644], [10.209, 4.864, 1.211], [9.797, 8.533, 12.115], [6.436, 3.664, 8.007], [12.655, 0.68, 2.992], [3.181, 0.283, 11.302], [2.19, 9.144, 6.406], [9.199, 7.641, 8.85], [8.633, 11.306, 2.814], [4.508, 8.981, 3.699], [2.477, 1.352, 4.69], [7.261, 8.082, 8.401], [11.696, 10.866, 1.84], [4.371, 7.281, 0.671], [5.188, 0.583, 11.073], [7.884, 0.57, 8.861], [8.96, 1.731, 12.289], [0.51, 12.667, 7.136], [0.661, 6.514, 7.698], [12.804, 3.375, 4.889], [7.399, 4.984, 6.712], [7.03, 4.948, 1.773], [9.274, 10.446, 12.171], [6.852, 6.262, 3.35], [2.244, 3.608, 9.603], [1.842, 11.548, 3.536], [5.566, 9.638, 11.39], [9.261, 10.433, 4.537], [9.555, 0.372, 5.473], [3.352, 4.389, 2.686]]}}, "run_times": ["melt and quench on a learned NEP in LAMMPS, and an anneal on PET-MAD-S 1.6, 6 runs (97 to 104 atoms): 1,184 to 1,416 s each on 4 vCPUs (AMD EPYC).", "r²SCAN+rVV10 relaxation in VASP, 6 runs (97 to 104 atoms): 1,093 to 2,733 s each on 16 vCPUs (AMD EPYC, Intel Xeon).", "a step, with no result, 4 runs: 123 to 225 s each on 16 vCPUs (AMD EPYC).", "r²SCAN+rVV10 elastic constants in VASP, with no result, 3 runs: 362 to 497 s each on 16 vCPUs (AMD EPYC).", "HSE06 levels in VASP, 4 runs (97 to 104 atoms): 539 to 1,912 s each on 16 vCPUs (AMD EPYC, Intel Xeon).", "r²SCAN optical spectrum in VASP, 4 runs (97 to 104 atoms): 692 to 847 s each on 16 vCPUs (AMD EPYC, Intel Xeon).", "r²SCAN+rVV10 elastic constants in VASP, 3 runs (97 to 103 atoms): 1,164 to 1,525 s each on 16 vCPUs (AMD EPYC, Intel Xeon)."]}